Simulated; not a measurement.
{"property": "migration barrier of a dopant or an impurity", "host": "InGaZnO4", "host_structure": "ordered crystalline", "guest": "Br", "defect": "interstitial Br", "charge": 1, "unpaired_electrons": 0, "choice_of_charge": "A rough first look in r²SCAN tried the charges +1 and −1. This one was taken as the lowest of those over part of the gap. It needn't be the stable one at a given Fermi level.", "definition": "The highest point of the lowest path that was found on which the guest can travel without end in at least one direction, counted from the defect's lowest form (a form is a relaxed local minimum), at a fixed charge and spin. As for diffusion in equilibrium, the path needn't pass through that form, though a guest that starts there has to get out of it first. The guest may take a host atom's site while that atom stays beside it (within 3.3 Å for the lowest form, unless the path has a lower one, and about 4.6 Å on the way, or 0.3 Å more in the larger cell). It leaves out the energy to form the defect, and any trapping at others.", "method": "Plane-wave PAW DFT in our DFT code, on the host's r²SCAN lattice, with the supercell fixed and all atoms free. Forms were relaxed from many starts and joined by climbing-image elastic bands, in r²SCAN at 420 eV, in 84 sites with one mean-value k-point. The search then went on from its low forms and hops in 252 sites with one mean-value k-point. In all it took 210 relaxations and 170 bands in r²SCAN. r²SCAN's barrier is from single points on the deciding structures, at 520 eV with 2×2×2 k-points. HSE06's adds to each of those the change from r²SCAN to HSE06 in the 84-site cell, where both relaxed the forms and the bands. HSE06 had no search of its own. The barrier has no spin polarisation. Single points at 420 eV, with the searches' k-points, then tested the lowest form and the highest saddle against r²SCAN's triplet and, if that lay under 2.5 eV above, against a start with opposite spins. Warnings about magnetism can come from those. A charged cell has a uniform background, and no correction, which would nearly cancel in a barrier. There is no zero-point, thermal, spin–orbit or added dispersion term.", "known_errors": "Against measured barriers of interstitials, r²SCAN missed 13 in covalent semiconductors, mostly silicon, by 0.11 eV on average (at worst 0.75 too low); 5 of H, Li and He in TiO₂, SnO₂ and In₂O₃ by 0.42 eV on average (at worst 1.15 too low); and 10 loosely measured ones, most in nitrides, by 0.43 eV on average (at worst 1.15 too low). HSE06 did about as well. None was of a halogen or in HfO₂, ZrO₂ or Al₂O₃, and a measured barrier can include trapping or be along a harder direction. The search can miss a lower form or path. A second one, with other random starts and twice the effort, moved 3 of 97 barriers by over 0.1 eV. VASP, on the same structures, came within 0.02 eV of 18 r²SCAN barriers of closed-shell defects in hosts with a gap, on average, and 0.11 at worst.", "migration_barrier_eV": {"r2SCAN": 1.26, "HSE06": 1.25}, "r2SCAN_barrier_is_for_travel": "along [0 1 0]", "directions": {"about": "These are r²SCAN's as relaxed, and those by extent count from form A. Directions and planes are in the conventional cell, and stand for their equivalents, which together may span more dimensions than one path does. All but the lowest had a lighter search, and so are upper bounds.", "r2SCAN_barriers_by_extent_of_travel_eV": {"along [0 1 0]": 1.26, "within the (0 0 1) plane": 1.48, "in all three dimensions": 2.96}}, "path": {"about": "Structures and energies here are r²SCAN's as relaxed, before the final single points, and energies count from form A. A letter stands for all of a form's copies by symmetry, and a hop may be taken either way. Up to five of the lowest forms are listed, with those on the path. Other atoms than those named may lie well off their sites.", "forms": {"A": {"r2SCAN_energy_eV": 0.0, "is": "Br between the sites. Nearest to the guest are 2 O at 1.96 Å and 2 Zn at 2.39 Å."}, "B": {"r2SCAN_energy_eV": 0.53, "is": "Br on a site of O, with a displaced O atom 3.2 Å from it. Nearest to the guest are 1 Ga at 2.40 Å, 3 In at 2.64 to 2.71 Å and 4 O at 2.91 to 2.98 Å."}, "C": {"r2SCAN_energy_eV": 0.53, "is": "Br between the sites. Nearest to the guest are 2 O at 1.92 to 2.02 Å and 1 Zn at 2.30 Å."}, "D": {"r2SCAN_energy_eV": 0.6, "is": "Br on a site of O, with a displaced O atom 3.1 Å from it. Nearest to the guest are 1 Ga at 2.41 Å, 3 In at 2.63 to 2.68 Å and 3 O at 2.90 to 3.00 Å."}, "E": {"r2SCAN_energy_eV": 0.63, "is": "Br on a site of O, with a displaced O atom 2.9 Å from it. Nearest to the guest are 2 Zn at 2.40 to 2.41 Å, 1 Ga at 2.43 Å, 1 Ga at 2.64 Å and 3 O at 2.90 to 2.94 Å."}, "F": {"r2SCAN_energy_eV": 0.64, "is": "Br between the sites. Nearest to the guest are 2 O at 1.95 to 1.96 Å, 1 Ga at 2.36 Å and 1 Zn at 2.42 Å."}, "G": {"r2SCAN_energy_eV": 0.94, "is": "Br 0.9 Å from a site of Zn, with a displaced Zn atom 2.8 Å from it. Nearest to the guest are 2 O at 1.99 to 2.01 Å."}}, "hops": [{"hop": 1, "between": ["A", "G"], "largest_moves": "Zn by 1.6 Å and Br by 1.4 Å", "r2SCAN_energies_along_it_eV": [0.0, 0.22, 0.76, 1.15, 1.18, 1.07, 0.94]}, {"hop": 2, "between": ["F", "G"], "largest_moves": "Zn by 1.6 Å and Br by 1.5 Å", "r2SCAN_energies_along_it_eV": [0.64, 0.82, 0.98, 1.07, 1.17, 1.26, 1.11, 0.94], "is_the_highest": true}, {"hop": 3, "between": ["F", "F"], "largest_moves": "Br by 1.7 Å and Ga by 1.1 Å", "r2SCAN_energies_along_it_eV": [0.64, 0.78, 0.97, 1.14, 1.25, 1.23, 1.03, 0.85, 0.64]}], "a_sequence_of_hops_that_repeats": [1, 2, 3, 2, 1], "at_the_highest_saddle": "Nearest to the guest are 1 O at 1.85 Å and 1 O at 2.25 Å.", "in_HSE06": "Its value is from another path than this one, which comes close in r²SCAN."}, "r2SCAN_as_relaxed_by_sites_in_the_supercell_eV": {"84": 1.15, "252": 1.26, "84, for the larger cell's form and saddle": 1.14}, "structures": {"about": "The cells are the host's r²SCAN ones. The atoms are those within 4.5 Å of the guest, in Å from it, as r²SCAN relaxed them. The saddle needn't lie beside the lowest form.", "space_group": "P2/m (10)", "conventional_cell_ang": [[5.758, 0.0, 0.0], [0.0, 3.296, 0.0], [-2.003, 0.0, 8.598]], "supercell_ang": [[7.76, 9.887, -8.598], [7.76, -9.887, -8.598], [-9.513, 9.887, -8.598]], "lowest_form": ["Br 0.00 0.00 0.00", "O 1.51 0.00 -1.25", "O -1.51 0.00 1.25", "Zn 1.69 0.00 1.69", "Zn -1.70 0.00 -1.69", "O 2.15 1.70 0.93", "O 2.15 -1.70 0.93", "O -2.16 1.70 -0.93", "O -2.16 -1.70 -0.93", "Ga 2.15 1.76 -1.30", "Ga 2.15 -1.76 -1.30", "Ga -2.16 1.76 1.31", "Ga -2.16 -1.76 1.31", "O -0.92 0.00 -3.38", "O 0.91 0.00 3.38", "O 1.06 -3.26 -1.01", "O 1.06 3.26 -1.01", "O -1.06 3.26 1.02", "O -1.06 -3.26 1.02", "Zn -0.95 -3.24 -1.30", "Zn -0.95 3.24 -1.30", "Zn 0.95 -3.24 1.31", "Zn 0.95 3.24 1.31", "O 2.01 1.70 -3.22", "O 2.01 -1.70 -3.22", "O -2.02 1.70 3.22", "O -2.02 -1.70 3.22", "In 1.04 0.00 -4.27", "In -1.05 0.00 4.28", "O 3.97 1.70 -0.94", "O 3.97 -1.70 -0.94", "O -3.97 -1.70 0.95", "O -3.97 1.70 0.95"], "highest_saddle": ["Br 0.00 0.00 0.00", "O 1.40 1.21 0.09", "O -1.92 -1.17 -0.09", "Zn 0.08 -2.30 1.09", "Zn -0.05 2.62 0.34", "O 0.27 -1.11 -2.53", "Ga -2.78 0.57 0.12", "O 0.08 -1.22 2.57", "Ga 1.12 0.57 -2.59", "O -1.93 2.28 -0.09", "O 0.22 2.18 -2.21", "O 1.16 -2.91 -0.30", "O 0.03 2.25 2.26", "Zn -1.74 -1.11 -2.43", "Ga 3.14 0.60 0.15", "In 1.07 0.59 3.22", "O -2.76 0.55 -2.02", "O -2.77 0.55 2.06", "O 2.89 0.53 -2.02", "O 3.03 0.55 2.08", "Zn -1.76 2.21 -2.46", "Ga 1.14 -2.77 -2.40", "In -1.91 -1.08 3.31", "Ga -2.84 -2.79 0.08", "O 3.89 -1.09 -0.09", "Ga 3.00 -2.76 0.12", "O 1.13 3.99 -0.24", "In -1.86 2.22 3.23", "O -2.79 -2.73 2.03", "O -2.80 -2.76 -2.07", "O -0.90 0.58 4.35", "O 2.93 -2.72 2.06"]}, "warnings_in_any_run_including_those_set_aside": {"cutoff_below_recommended": "The cutoff of 420 eV is below the recommended 500 eV.", "neb_end_point": "The last end point is at least 0.379 eV higher than another geometry on the same side of the energy maximum, so the barrier from this end point is underestimated.", "lost_moment": "An atom or the cell lost its initial magnetic moment.", "barrier_in_doubt": "The path is highest at an end point, so it has no barrier, to the accuracy of force_tolerance."}, "run_times": ["a first look at one charge, with several r²SCAN relaxations side by side, in our DFT code (85 atoms): 209 s on 16 vCPUs (AMD EPYC).", "a stretch of the search, which is many r²SCAN relaxations and elastic bands, in our DFT code, 8 runs (85 to 253 atoms): 614 to 7,255 s each on 16 vCPUs (AMD EPYC).", "r²SCAN single point, in our DFT code, 2 runs (85 atoms): 18 to 21 s each on 16 vCPUs (AMD EPYC).", "r²SCAN single point, at the higher cutoff and on the finer mesh, in our DFT code, 7 runs (253 atoms): 267 to 389 s each on 16 vCPUs (AMD EPYC).", "relaxations in r²SCAN and then in HSE06, in our DFT code (85 atoms): 103 s on 16 vCPUs (AMD EPYC).", "elastic bands in r²SCAN and then in HSE06, with their ends' relaxations, in our DFT code, 6 runs (85 atoms): 404 to 658 s each on 16 vCPUs (AMD EPYC).", "HSE06 single point, in our DFT code (85 atoms): 55 s on 16 vCPUs (AMD EPYC).", "r²SCAN single points that test a closed shell against spin-polarised states, in our DFT code (253 atoms): 705 s on 16 vCPUs (AMD EPYC).", "r²SCAN and HSE06 single points that test a closed shell against spin-polarised states, in our DFT code, 2 runs (85 atoms): 136 to 173 s each on 16 vCPUs (AMD EPYC)."]}